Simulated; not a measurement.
{"formula": "Sb2Te3", "space_group": "R-3m", "property": "lattice thermal conductivity", "of": {"temperature_K": 300}, "method": {"name": "the phonons' Boltzmann equation with three-phonon, four-phonon and isotope scattering, and wave-like tunnelling between branches, on forces from r²SCAN+rVV10", "program": "The DFT code, phono3py 4.13 and FourPhonon 1.3, with our own scripts for the force constants", "known_error": "In our test of r²SCAN+rVV10 near 300 K on 14 crystals of layers or chains, and none of molecules, it was typically a factor of 1.4 from the measured value, and mostly too high."}, "notes": ["The conductivity is a mean over directions, for the perfect lattice as it is at 0 K, whether or not that survives to this temperature.", "The force constants were fitted to the forces in 114 randomly displaced supercells, without the long-range forces of Born charges, for which the crystal's gap in r²SCAN+rVV10 is too narrow.", "Across weak bonds the value is the least sure: in three layered crystals, other random supercells moved it by 11 to 24%, and the ratio of the best direction to the worst by up to 37%.", "The strongest bonds set the cubic forces' share, which says little of a loosely held atom.", "The carriers' medians are weighted by the heat that each mode carries, and that of the free path needn't be the product of the other two. These medians follow whichever modes still carry the heat, so more scattering can raise them.", "The carriers' speed along a direction is only its part that way, and the figures that name no direction are of the mean.", "Branches are counted from the lowest at each wavevector.", "The phonons' mesh has 2,601 wavevectors, and a listed mode's share of the heat is that of all its equivalent wavevectors together. The modes nearest Γ also stand for the longer waves that the mesh misses, so their shares, and those of the lowest frequencies, depend on the mesh.", "Tunnelling between branches is in the conductivity, and is left out of the shares of the heat and of the medians. Tunnelling isn't calculated again for any figure in grains, with one isotope or without four-phonon scattering.", "The grains' walls are taken to scatter every phonon.", "Wavevectors q are in the reciprocal axes of the conventional cell.", "The values leave out spin–orbit coupling.", "The remaining notes are on the crystal's structure and ground state.", "The ground state's two gaps alone don't show whether spin–orbit coupling has inverted the bands.", "Without spin–orbit coupling, a narrow gap in r²SCAN+rVV10 of a compound of Sb, Te, Hg or Tl can be too wide as well as too narrow.", "With spin–orbit coupling a gap in r²SCAN+rVV10 is usually too narrow, unless the bands are inverted, so it needn't be nearer the real one than the gap without."], "caution": "The crystal's structure or ground state is in some doubt; see the notes after the results.", "structure": {"cell": {"a": 4.284, "c": 31}, "sites": [["Sb", "6c", 0, 0, 0.3971], ["Te", "3a", 0, 0, 0], ["Te", "6c", 0, 0, 0.2148]], "relaxed_in": "r²SCAN+rVV10", "starting_structure": "a measured one from the Crystallography Open Database"}, "values": {"conductivity_W_per_m_K": 1.6, "conductivity_by_axis_W_per_m_K": {"a": 2.0, "b": 2.0, "c": 0.68}, "isotopically_pure_conductivity_W_per_m_K": 1.6, "conductivity_in_100_nm_grains_W_per_m_K": 1.2, "lattice_thermal_diffusivity_mm2_per_s": 1.3, "isochoric_heat_capacity_MJ_per_m3_K": 1.24, "heat_carriers": {"median_free_path_nm": 14, "median_speed_km_per_s": 1.5, "median_lifetime_ps": 9.8, "percent_of_heat_capacity_that_carries_half_the_heat": 2.7}, "heat_carriers_along_the_best_direction": {"median_speed_km_per_s": 1.2, "median_lifetime_ps": 8.5, "percent_of_heat_capacity_that_carries_half_the_heat": 2.2}, "heat_carriers_along_the_worst_direction": {"median_speed_km_per_s": 0.87, "median_lifetime_ps": 34, "percent_of_heat_capacity_that_carries_half_the_heat": 0.18}, "frequency_below_which_heat_is_carried_cm-1": {"50%": 32, "90%": 106}, "percent_of_heat_by_frequency_cm-1": {"0 to 20": 29, "20 to 40": 30, "40 to 60": 13, "60 to 80": 10, "80 to 100": 6, "100 to 120": 5, "120 to 140": 5, "over 140": 1}, "percent_of_heat_by_branch": {"1": 24, "2": 22, "3": 24, "4": 4, "5": 3, "6": 3, "7 to 15": 19}, "modes_that_carry_the_most_heat": [{"branch": 3, "at": "q = (1/17, 0, 0)", "equivalent_wavevectors": 6, "frequency_cm-1": 18, "speed_km_per_s": 3.2, "lifetime_ps": 38, "percent_of_heat": 3.4}, {"branch": 3, "at": "q = (1/17, 0, 1/3)", "equivalent_wavevectors": 6, "frequency_cm-1": 18, "speed_km_per_s": 2.7, "lifetime_ps": 55, "percent_of_heat": 2.7}, {"branch": 3, "at": "q = (0, 0, 1/3)", "equivalent_wavevectors": 2, "frequency_cm-1": 9, "speed_km_per_s": 2.3, "lifetime_ps": 260, "percent_of_heat": 2.5}, {"branch": 1, "at": "q = (1/17, 0, 0)", "equivalent_wavevectors": 6, "frequency_cm-1": 9, "speed_km_per_s": 1.9, "lifetime_ps": 73, "percent_of_heat": 2.1}, {"branch": 2, "at": "q = (1/17, 0, 0)", "equivalent_wavevectors": 6, "frequency_cm-1": 10, "speed_km_per_s": 1.9, "lifetime_ps": 58, "percent_of_heat": 1.8}, {"branch": 3, "at": "q = (0, 1/17, 1/3)", "equivalent_wavevectors": 6, "frequency_cm-1": 21, "speed_km_per_s": 2.9, "lifetime_ps": 24, "percent_of_heat": 1.3}, {"branch": 2, "at": "q = (0, 1/17, 1/3)", "equivalent_wavevectors": 6, "frequency_cm-1": 9, "speed_km_per_s": 1.5, "lifetime_ps": 88, "percent_of_heat": 1.3}, {"branch": 1, "at": "q = (1/17, 0, 1/3)", "equivalent_wavevectors": 6, "frequency_cm-1": 11, "speed_km_per_s": 1.9, "lifetime_ps": 52, "percent_of_heat": 1.2}], "heat_capacity_weighted_anharmonic_linewidth_percent_of_frequency": 3.3, "cubic_forces_at_classical_thermal_displacements_percent_of_harmonic": 21, "four_phonon_percent_of_heat_carrying_phonons_scattering": 9, "tunnelling_percent_of_conductivity": 10}, "measured": ["Measured: thermal conductivity 2.4 W/(m K) (300 K, less the electrons' part).", "Measured: thermal conductivity 4 W/(m K) (in the basal plane, bulk, approximate).", "Measured: thermal conductivity 1 W/(m K) (along c, bulk, approximate).", "Measured: thermal conductivity 0.04 W/(cm K) (300 K).", "Measured: thermal conductivity 0.96 W/(m K) (single crystal, in the basal plane, 298 K, lattice part, p-type).", "Measured: thermal conductivity 2.4 W/(m K) (tetradymite, 298 K)."], "ground_state": {"method": "r²SCAN+rVV10", "program": "dft", "energy_above_hull_meV_per_atom": 0, "magnetic_order": "none"}, "notes_on_the_results": {"notes": ["The conductivity would be 11% higher without four-phonon scattering, and 1% lower in the relaxation-time approximation.", "Our own correction for the longest sound waves, which phono3py's mesh samples poorly, gives 7% of the conductivity.", "A separate calculation of its harmonic spectrum, by frozen waves, found no imaginary mode at its own wavevectors.", "The remaining notes are on the crystal's structure and ground state.", "Learned potentials relaxed some other structures of this formula and put them higher, and DFT didn't calculate them, so one may still be lower."]}, "run_times": {"this_property": ["Drawing of randomly displaced supercells: 1 s on 4 vCPUs (AMD EPYC).", "r²SCAN+rVV10 single point, 118 runs: from 20 s (20 atoms, 3×3×3 k-mesh) to 2.9 min (30 atoms, 24 k-points) on 16 vCPUs, summing to 99 min.", "phono3py and FourPhonon, phonon Boltzmann transport with three-phonon scattering and randomly sampled four-phonon processes, after a fit of force constants to given forces (5 atoms, 2,601 three-phonon q-points): 4.4 min on 16 vCPUs (AMD EPYC).", "Together these used 28 vCPU-hours."]}}